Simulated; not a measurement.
{"formula": "YScSi2O7", "space_group": "C2", "property": "Pockels effect", "method": {"name": "r²SCAN perturbation theory for χ⁽²⁾, the Raman tensors, the Born charges and the vibrations at Γ, in a clamped cell at 0 K and at low optical frequency", "program": "The DFT code, with our own scripts for combining those by Veithen, Gonze and Ghosez's formula", "known_error": "In our tests on ten bulk crystals with gaps over 1.5 eV in r²SCAN, a main entry was typically 16% from the measured one and 0.6 to 1.3 times it, but three or four times off against films of AlN and GaN, and other entries were rougher."}, "notes": ["r is in Voigt's notation, with x along a, y along b and z normal to both. Symmetry gives the entries that aren't listed, and all change sign in the inverted crystal.", "Each largest value is over all polarisations of the light and directions of the field. The field's sense, which isn't given, is the one that makes r positive, and its parts' signs follow that.", "A field E changes the refractive index n by −n³rE/2.", "The electrons' and the ions' parts are given for the six largest entries only.", "The remaining notes are on the crystal's structure and ground state.", "The gap in r²SCAN is typically 20 to 30% too narrow, by our tests."], "values": {"largest_r_pm_per_V": 1.42, "largest_n3r_pm_per_V": 7.87, "largest_n3r_over_the_permittivity_along_the_field_pm_per_V": 0.83, "of_the_largest_r": {"light_polarised": "at θ = 37° from z and φ = 123° from x", "field": "at θ = 54° from z and φ = 121° from x", "electrons_part_pm_per_V": 0.36, "ions_part_pm_per_V": 1.06, "clamped_permittivity_along_the_field": 9.77, "vibrations_that_give_most": [{"frequency_cm-1": 164, "part_pm_per_V": 0.28, "kinetic_energy": "74% on O and 20% on Y"}, {"frequency_cm-1": 307, "part_pm_per_V": 0.24, "kinetic_energy": "64% on Sc, 22% on O and 13% on Si"}, {"frequency_cm-1": 293, "part_pm_per_V": 0.23, "kinetic_energy": "45% on O and 44% on Sc"}]}, "of_the_largest_n3r_over_the_permittivity": {"light_polarised": "at θ = 36° from z and φ = 139° from x", "field": "at θ = 62° from z and φ = 101° from x", "refractive_index": 1.765, "r_pm_per_V": 1.4, "electrons_part_pm_per_V": 0.36, "ions_part_pm_per_V": 1.03, "clamped_permittivity_along_the_field": 9.28, "vibrations_that_give_most": [{"frequency_cm-1": 164, "part_pm_per_V": 0.3, "kinetic_energy": "74% on O and 20% on Y"}, {"frequency_cm-1": 336, "part_pm_per_V": 0.25, "kinetic_energy": "50% on O and 34% on Sc"}]}, "r_pm_per_V": {"r32": 0.98, "r41": -0.98, "r43": 0.79, "r52": -0.7, "r63": -0.61, "r61": -0.59, "r12": 0.08, "r22": -0.07}, "electrons_parts_pm_per_V": {"r32": 0.19, "r41": -0.29, "r43": 0.17, "r52": -0.28, "r63": -0.27, "r61": -0.09}, "ions_parts_pm_per_V": {"r32": 0.8, "r41": -0.7, "r43": 0.62, "r52": -0.41, "r63": -0.34, "r61": -0.5}, "refractive_indices_for_light_polarised": {"at θ = 13° from z and φ = 180° from x": 1.754, "along b": 1.803, "at θ = 77° from z and φ = 0° from x": 1.823}}, "structure": {"cell": {"a": 6.716, "b": 8.68, "c": 4.683, "beta": 101.65}, "sites": [["Y", "2a", 0, 0, 0], ["Sc", "2a", 0, 0.3885, 0], ["Si", "4c", 0.2197, 0.7048, 0.4138], ["O", "2b", 0, 0.7426, 0.5], ["O", "4c", 0.1169, 0.2, 0.2804], ["O", "4c", 0.2144, 0.546, 0.2268], ["O", "4c", 0.2437, 0.3515, 0.7873]], "relaxed_in": "r²SCAN", "starting_structure": "a calculated one from the Materials Project"}, "ground_state": {"method": "r²SCAN", "program": "dft", "energy_above_hull_meV_per_atom": 0, "magnetic_order": "none"}, "notes_on_the_results": {"notes": ["The electrons' response keeps r²SCAN's own gap, which is about 5.4 eV on its k-mesh, though a mesh can miss the band edges. The cell is clamped, as above its acoustic resonances, so the part that a piezoelectric strain adds is left out.", "The product n³r is largest for about the same light and field as r."]}, "run_times": {"this_property": ["r²SCAN DFPT Raman tensors and χ⁽²⁾ with their ground state (11 atoms, 36 k-points, 80-point k-mesh for the density and further k-points of its own for the field's response): 19 s on 16 vCPUs (AMD EPYC).", "r²SCAN DFPT Γ-point phonons, permittivity and Born charges with their ground state (11 atoms, 75 k-points, further k-points of its own for the field's response): 19 s on 16 vCPUs (AMD EPYC).", "Together these used 10 vCPU-minutes."]}}